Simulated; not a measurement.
{"formula": "Ba4La2RuSbO12", "space_group": "C2/m", "property": "dielectric response", "method": {"name": "r²SCAN finite displacements for the vibrations and the Born charges, by forces and Berry phases, and HSE06 perturbation theory for the electronic permittivity, at 0 K, in its magnetic order and averaged over that order's domains", "program": "dft", "known_error": "In our tests of this method on magnetic insulators in which HSE06 gave a value, most of them with a U, the electronic permittivity was typically 5% from the measured one (12 crystals, whose mean errors reached 10%), and the static one typically 7% (15, many measured at room temperature, whose mean errors reached 21%), but no tested crystal had a moment on a 4d or 5d metal."}, "notes": ["Perturbation theory here doesn't take r²SCAN with spin, so the electronic permittivity is HSE06's, on the same structure.", "The indices and the reflectance, at normal incidence, hold well below the gap and above the vibrations, and the polarisability is by Clausius and Mossotti's relation. A single permittivity is a mean over directions, and the single index and the reflectance follow from the mean electronic permittivity. The principal indices are listed lowest first, and the birefringence is their spread.", "Tensors have x along a and y in the plane of a and b, and a Born tensor is that of the atom at its site's listed position, with a row for each direction of the field. An element's sites are numbered in the structure's order.", "The listed frequencies are harmonic, at Γ and transverse, with each degenerate set given once. Stability away from Γ wasn't calculated.", "The values leave out spin–orbit coupling.", "The remaining notes are on the crystal's structure and ground state.", "The magnetic orders were compared without spin–orbit coupling, which is strong on Ru, and can change which is lowest.", "r²SCAN can choose the wrong magnetic order, or give one to a crystal that really has none."], "caution": "The crystal's structure or ground state is in some doubt; see the notes after the results.", "structure": {"cell": {"a": 10.494, "b": 6.062, "c": 10.58, "beta": 108.97}, "sites": [["Ba", "4i", 0.1222, 0, 0.371], ["Ba", "4i", 0.3707, 0, 0.1155], ["La", "4i", 0.2511, 0, 0.7482], ["Ru", "2a", 0, 0, 0], ["Sb", "2d", 0, 0.5, 0.5], ["O", "4i", 0.0932, 0, 0.8659], ["O", "4i", 0.4212, 0, 0.6479], ["O", "8j", 0.1245, 0.2279, 0.1009], ["O", "8j", 0.131, 0.2678, 0.5952]], "relaxed_in": "r²SCAN", "starting_structure": "a calculated one from the Materials Project"}, "values": {"static_permittivity": 25.1, "electronic_permittivity": 4.37, "ionic_permittivity": 20.8, "refractive_index": 2.09, "principal_refractive_indices": [2.079, 2.092, 2.1], "birefringence": 0.021, "reflectance_below_the_gap": 0.124, "electronic_polarisability_Å3_per_formula_unit": 40.2, "static_permittivity_tensor": [[24.7, 0, -1.0], [0, 27.8, 0], [-1.0, 0, 22.9]], "electronic_permittivity_tensor": [[4.4, 0, 0.03], [0, 4.38, 0], [0.03, 0, 4.33]], "born_charges_e": [{"site": "Ba1", "mean": 2.74, "tensor": [[2.51, 0, 0.04], [0, 2.59, 0], [0.06, 0, 3.11]]}, {"site": "Ba2", "mean": 2.65, "tensor": [[2.82, 0, 0.08], [0, 2.77, 0], [0.11, 0, 2.35]]}, {"site": "La", "mean": 4.91, "tensor": [[4.87, 0, 0.32], [0, 4.85, 0], [-0.23, 0, 5.0]]}, {"site": "Ru", "mean": 5.93, "tensor": [[6.24, 0, 0.02], [0, 6.22, 0], [0.01, 0, 5.34]]}, {"site": "Sb", "mean": 5.26, "tensor": [[5.09, 0, -0.21], [0, 5.04, 0], [0.21, 0, 5.66]]}, {"site": "O1", "mean": -2.71, "tensor": [[-3.73, 0, 1.52], [0, -1.64, 0], [1.33, 0, -2.76]]}, {"site": "O2", "mean": -2.57, "tensor": [[-2.91, 0, 0.65], [0, -1.95, 0], [0.88, 0, -2.84]]}, {"site": "O3", "mean": -2.71, "tensor": [[-2.34, -1.04, -0.83], [-1.05, -3.38, -1.28], [-0.65, -1.06, -2.41]]}, {"site": "O4", "mean": -2.6, "tensor": [[-2.27, 0.48, -0.42], [0.42, -2.75, 0.64], [-0.47, 0.69, -2.77]]}], "infrared_active_frequencies_cm-1": [71, 77, 88, 98, 105, 115, 126, 144, 175, 175, 182, 189, 211, 224, 235, 263, 267, 280, 322, 327, 335, 339, 344, 407, 489, 491, 545, 586, 589, 711], "permittivity_that_each_adds": [0.3, 0.18, 0.46, 3.58, 2.39, 1.86, 0.0, 0.07, 2.32, 2.44, 1.73, 0.79, 0.06, 0.01, 0.09, 0.05, 0.0, 0.02, 0.5, 0.6, 0.77, 0.19, 0.28, 0.06, 0.58, 0.63, 0.55, 0.14, 0.14, 0.0], "other_optical_frequencies_cm-1": [45, 52, 55, 67, 75, 93, 96, 96, 102, 128, 142, 155, 170, 171, 184, 330, 338, 352, 358, 362, 398, 504, 507, 526, 527, 709, 730], "highest_polar_longitudinal_frequency_cm-1": 714}, "ground_state": {"method": "r²SCAN", "program": "dft", "energy_above_hull_meV_per_atom": 0, "magnetic_order": "antiferromagnetic"}, "notes_on_the_results": {"notes": ["Of the 20.8 that the ions add to the mean permittivity, 3.58 comes from the vibration at 98 cm⁻¹ (kinetic energy 55% Ba and 21% O), 2.44 from that at 175 cm⁻¹ (61% La and 29% O) and 2.39 from that at 105 cm⁻¹ (58% Ba, 17% O and 11% La). The lowest vibration that adds 0.1 or more is at 71 cm⁻¹ (90% Ba), and adds 0.30. The polar vibrations' mean frequency, weighted by what each adds and taken over inverse squares, is 135 cm⁻¹.", "The lowest optical vibration's kinetic energy is 99% O, and the highest one's 100% O.", "The structure's symmetry forbids piezoelectricity.", "For comparison, the crystal was relaxed again and calculated wholly in PBEsol, with a U of 3.5 eV on Ru. Its volume there is 2.0% smaller. Its gap on the k-mesh is then 1.64 eV. That gives a mean electronic permittivity of 5.15 and a static one of 25.8, with the lowest vibration at 49 cm⁻¹. That relaxation, and any run in PBEsol with phonons or Berry phases, count in this record's times, but not in its values.", "The remaining notes are on the crystal's structure and ground state.", "The crystal's relaxation began in space group P-1 with 20 atoms in the primitive cell, and ended within 0.03 Å of the higher symmetry of space group C2/m.", "A non-collinear magnetic order, of which none was calculated, is likely to be lower.", "Without a U, the gap in r²SCAN of a compound with moments on an open d shell can be several times too narrow."]}, "run_times": {"this_property": ["r²SCAN finite-difference Γ-point phonons with their ground state (40 atoms, 32 k-points, spin-polarised): 28 min on 16 vCPUs (AMD EPYC).", "r²SCAN single point with Berry-phase polarisation, 61 runs (40 atoms, 45 k-points, spin-polarised): 36 s to 3.5 min each on 16 vCPUs, summing to 82 min.", "HSE06 single point (40 atoms, 12 k-points, spin-polarised): 51 s on 16 vCPUs (AMD EPYC).", "HSE06 DFPT permittivity and Born charges with their ground state (40 atoms, 12 k-points, further k-points of its own for the field's response, spin-polarised): 22 min on 32 vCPUs (Intel Xeon).", "PBEsol+U single point (40 atoms, 16 k-points, spin-polarised): 14 s on 16 vCPUs (AMD EPYC).", "PBEsol+U relaxation, 2 runs (40 atoms, spin-polarised): 31 s (16 k-points, 7 steps) and 68 s (72 k-points, 2 steps) on 16 vCPUs (AMD EPYC).", "PBEsol+U single point with band energies, 2 runs (40 atoms, 72 k-points, spin-polarised): 81 s (bands at 61 k-points) and 1.8 min (bands at 76 k-points) on 16 vCPUs (AMD EPYC).", "PBEsol+U DFPT Γ-point phonons, permittivity and Born charges with their ground state (40 atoms, 32 k-points, further k-points of its own for the field's response, spin-polarised): 12 min on 16 vCPUs (Intel Xeon).", "Together these used 46 vCPU-hours."]}}